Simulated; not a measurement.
{"material": "rutile TiO₂ with 4 Al for Ti and 2 O vacancies in 12 formula units, in the lowest arrangement found, stress-free", "wanted": "its permittivity, soft modes and gap, as a capacitor's dielectric", "series": ["rutile TiO₂ with n times 2 Al for Ti and 1 O vacancy, in the lowest arrangement found, stress-free: the share changes"], "method": "Plane-wave PAW DFT in VASP 6.6.1 (a patched build, r10), at 0 K and without spin, in a neutral periodic cell, Ti₈Al₄O₂₂. It has a cutoff of 600 eV, mostly the GW potentials, a correction for Pulay stress, and 8 k-points, moved a quarter of a step off Γ. The learned potential PET-MAD relaxed a sample of 640 distinct arrangements of the added and missing atoms. It then searched for distortions from 222 shaken starts, and PBEsol relaxed its lowest 6 minima and went on from the lowest. The arrangements had two searches, of which the second and longer favoured symmetric ones, and replaced the first only if PBEsol put it 3 meV per formula unit lower. As the cell repeats, its added Al atoms form endless sheets of sites under 4.7 Å apart. Each functional relaxed the atoms and the lattice itself, and went on downhill wherever a vibration at Γ was unstable, alone or with a strain, whose stiffness was taken from the learned potential. So only distortions with this cell's period were tried. Force constants are by central differences: along all 99 directions in PBEsol, and along the soft and polar ones (10 in r²SCAN+rVV10 and 10 in the LDA) in the others, with PBEsol's between the rest. Optical permittivities and Born charges are by perturbation theory, which VASP doesn't have for meta-GGAs. So each permittivity that is labelled r²SCAN+rVV10 has that functional's structure and forces, but PBEsol's optical part and Born charges on that structure. For fields of 1 MV/cm, the atoms are relaxed at fixed strain under the field's forces on their zero-field Born charges, with the symmetry that the field leaves. Gaps are on a finer mesh through Γ. A hybrid's is for the r²SCAN+rVV10 structure, as PBEsol's gap there plus the hybrid's change from it on a coarse mesh. The dielectric-dependent hybrid is PBE0 with its share of exact exchange set to 1 over PBEsol's mean optical permittivity there.", "definitions": "Permittivities are relative and at fixed strain, for one domain with classical ions at 0 K, and have no part from moving walls, hopping defects or carriers. a, b and c are the conventional axes of the ideal rutile structure, as this cell deforms them. Where it shears them, values along a, b and c are along the three perpendicular directions that lie nearest to them. A mean is a third of the trace. A numerical range is for every force constant being 0.1 eV/Å² stiffer or softer, and a permittivity is given as over a value where a direction that carries a dipole is too flat to resolve. The permittivity between two fields is the change in electric displacement over the change in field, each applied to the relaxed cell. An axis's soft mode is the lowest transverse vibration that gives at least a tenth of the ions' permittivity along it, or else the one that gives most. Where several give about a tenth, a slight change in the forces can change which that is. A negative frequency is an imaginary one. A polar distortion is one that allows a polarisation which the ions on their ideal sites wouldn't, and may be only a dopant's off-centring. Shifts are from the nearest ideal sites, less the anions' mean shift. Their polarisation has no part from the electrons, and includes that of the atoms that move around a dopant or vacancy, which isn't ferroelectricity. Space groups hold within 0.012 Å, and coordinations are Hoppe's effective ones. A cell's framework is the bonds of the cations on Ti's sites, up to 1.3 times each one's mean length. The cell counts as its phase while it keeps most of the ideal framework's bonds, gains few others, and keeps roughly its shape, so it may be tilted, distorted, or rebuilt around a dopant.", "known_errors": ["Against measurements, where the first method is judged by marks that were set beforehand. In these checks alone, a cell with any polar distortion counts as having a 1/ε of 0, since none of the measured crystals is ferroelectric.", "1/ε of rutile, anatase, SnO₂ and GeO₂ at room temperature, in r²SCAN+rVV10, PBEsol and the LDA: 7 values are off by a mean 27%, 31% and 21%, or with signs −23%, −31% and −19% (mark 20%). That misses.", "1/ε of rutile, titanates and BaZrO₃ under 50 K, in r²SCAN+rVV10, PBEsol and the LDA: 6 values are off by a mean 32%, 49% and 31%, or with signs −27%, −49% and −2.7% (mark 20%). That misses.", "1/ε between undoped oxides or their axes, in r²SCAN+rVV10, PBEsol and the LDA: 20 changes are off by 23%, 24% and 26% of their mean size (mark 50%); the sign is right in 20, 20 and 20 of 20 (mark 80%). That passes. Scored again afterwards, with each polar cell's own permittivity: 20 changes are off by 24%, 26% and 26% of their mean size; the sign is right in 20, 19 and 20 of 20.", "1/ε with doping or alloying, in rutile, perovskites and MgO, where Al in rutile has only a sign, in r²SCAN+rVV10, PBEsol and the LDA: 7 changes are off by 132%, 122% and 136% of their mean size (mark 50%); the sign is right in 8, 5 and 7 of 10 (mark 80%). That misses. Scored again afterwards, with each polar cell's own permittivity: 7 changes are off by 62%, 72% and 63% of their mean size; the sign is right in 8, 6 and 7 of 10.", "SrTiO₃'s permittivity between ±1 MV/cm at room temperature, from a fit that is probably extrapolated, and which of two directions in rutile a field lowers more, in r²SCAN+rVV10, PBEsol and the LDA: 1 value is off by 39%, 54% and 17%, or with signs 39%, 54% and 17% (mark 30%); the sign is right in 1, 1 and 1 of 1 (mark 100%). That misses.", "Undoped oxides' soft modes at room temperature, in r²SCAN+rVV10, PBEsol and the LDA: 11 values are off by a mean 17%, 27% and 15%, or with signs −14%, −27% and −9% (mark 15%). That misses.", "Undoped oxides' lattice constants at room temperature, in r²SCAN+rVV10, PBEsol and the LDA: 12 values are off by a mean 0.2%, 0.3% and 1.2%, or with signs −0.2%, −0.3% and −1.2% (mark 0.5%). That passes.", "Undoped oxides' optical permittivity, which for the first method is PBEsol's on its structure, in r²SCAN+rVV10, PBEsol and the LDA: 7 values are off by a mean 15%, 16% and 15%, or with signs 15%, 16% and 15% (mark 10%). That misses.", "Undoped oxides' gaps, mostly optical ones, in HSE06, the dielectric-dependent hybrid, r²SCAN+rVV10, PBEsol and the LDA: 18 values are off by a mean 8%, 6%, 29%, 42% and 40%, or with signs −2.6%, 3.0%, −29%, −42% and −40% (mark 10%); 11 changes are off by 38%, 20%, 38%, 48% and 43% of their mean size (mark 50%); the sign is right in 10, 11, 10, 9 and 10 of 11 (mark 80%). That passes.", "Undoped rutile TiO₂ is much too soft here. Its permittivity in r²SCAN+rVV10 is about 270 along a and 440 along c, against a measured 90 and 167 at room temperature, and 115 and 251 at 4 K (Samara and Peercy). So it probably turns polar too readily with strain or dopants. In PBEsol even the stress-free crystal distorts, by its vibration at (½, ½, ¼), which the real one doesn't.", "A ferroelectric cell's permittivity is that of one frozen domain. So a dopant or strain that makes it more polar can lower it here, and yet raise it at room temperature, by bringing the Curie point nearer. No such permittivity has a check against measurements.", "A finer k-mesh moved a soft mode's force constant by up to 0.1 eV/Å² in rutile, anatase and SrTiO₃, which is about 3% of a permittivity of 100, and 30% of one of 1,000. Equivalent axes can differ by as much. Four cases were repeated whole on finer meshes, which moved their gaps by under 1%.", "In the first 63 repeats in Quantum ESPRESSO, with other potentials, PBEsol's 1/ε differed by a median 3%. Soft crystals differed more: KTaO₃'s permittivity was about 330 here and 2,500 there, and BaO's 109 and 75.", "A doped cell is one arrangement, and not an average over them. So the arrangement, and the cell's shape, can decide the sign of a change, and of a trend with the share.", "The learned potential slightly favours polar forms. Of the first 135 cells that were searched again from another seed, two ended lower, by 1 and 4 meV per formula unit. "], "static_permittivity_along_a_b_c": {"r²SCAN+rVV10": [20.5, 20.5, 41.0], "PBEsol": [20.7, 20.7, 45.0], "LDA": [21.5, 21.5, 42.3]}, "mean_static_permittivity": {"r²SCAN+rVV10": 27.3, "PBEsol": 28.8, "LDA": 28.4}, "principal_static_permittivities": {"r²SCAN+rVV10": [17.5, 23.5, 41.0], "PBEsol": [17.0, 24.4, 45.0], "LDA": [19.1, 24.0, 42.3]}, "optical_permittivity_along_a_b_c": {"PBEsol on the r²SCAN+rVV10 structure": [5.05, 5.05, 5.98], "PBEsol": [5.0, 5.0, 5.94], "LDA": [5.11, 5.11, 6.0]}, "along c (the most polarisable axis in PBEsol)": {"static_permittivity's_numerical_range": {"r²SCAN+rVV10": [40.5, 41.6], "PBEsol": [44.3, 45.7], "LDA": [41.7, 42.8]}, "permittivity_between_fields_of_±1_MV_per_cm": {"r²SCAN+rVV10": 40.9, "PBEsol": 44.8, "LDA": 42.1}, "polarisation_gained_in_each_field_uC_per_cm2": {"r²SCAN+rVV10": [3.53, 3.53], "PBEsol": [3.87, 3.87], "LDA": [3.64, 3.64]}, "energy_stored_in_each_field_J_per_cm3": {"r²SCAN+rVV10": [1.76, 1.76], "PBEsol": [1.92, 1.92], "LDA": [1.82, 1.82]}}, "soft_mode_along_a_b_c_per_cm": {"r²SCAN+rVV10": [136, 136, 177], "PBEsol": [129, 129, 168], "LDA": [132, 132, 174]}, "its_share_of_the_ions'_permittivity": {"r²SCAN+rVV10": [0.11, 0.11, 0.39], "PBEsol": [0.11, 0.11, 0.36], "LDA": [0.1, 0.1, 0.33]}, "the_cell's_lowest_and_highest_optical_vibration_per_cm": {"PBEsol": [115, 826]}, "gap_eV": {"r²SCAN+rVV10": 2.51, "PBEsol": 2.09, "LDA": 2.05, "HSE06": 3.75, "dielectric-dependent hybrid": 3.88}, "dielectric-dependent_hybrid's_share_of_exact_exchange": 0.186, "space_group": {"r²SCAN+rVV10": "Pmma", "PBEsol": "Pmma", "LDA": "Pmma"}, "a_b_c_A": {"r²SCAN+rVV10": [4.517, 4.517, 2.941], "PBEsol": [4.536, 4.536, 2.936], "LDA": [4.486, 4.486, 2.917]}, "angles_deg": {"r²SCAN+rVV10": [90.0, 90.0, 93.5], "PBEsol": [90.0, 90.0, 93.7], "LDA": [90.0, 90.0, 93.3]}, "volume_per_formula_unit_A3": {"r²SCAN+rVV10": 29.95, "PBEsol": 30.14, "LDA": 29.31}, "mean_polar_shift_of_Ti_along_a_b_c_A": {"r²SCAN+rVV10": [0.0, 0.0, 0.0], "PBEsol": [0.0, 0.0, 0.0], "LDA": [0.0, 0.0, 0.0]}, "what_explains_them_in_r²SCAN+rVV10": {"by_element": {"Ti": {"mean_bond_A": 1.923, "shortest_bond_A": 1.807, "coordination": 5.2, "largest_shift_A": 0.37, "mean_PBEsol_born_charge_along_a_b_c_e": [4.77, 4.77, 6.25]}, "Al": {"mean_bond_A": 1.844, "shortest_bond_A": 1.79, "coordination": 5.0, "largest_shift_A": 0.24, "mean_PBEsol_born_charge_along_a_b_c_e": [3.5, 3.5, 3.24]}, "O": {"largest_shift_A": 0.19, "mean_PBEsol_born_charge_along_a_b_c_e": [-2.37, -2.37, -2.86]}}, "framework's_bonds": {"ideal": 66, "lost": 0, "new": 0}, "cations_on_the_sites_beside_each_anion_vacancy": ["Al Al Ti", "Al Al Ti"], "valence_edge": {"over_the_mean_potential_at_the_oxygen_cores_eV": 122.6, "elements'_shares": {"O": 0.99}}, "conduction_edge": {"over_the_mean_potential_at_the_oxygen_cores_eV": 125.12, "elements'_shares": {"Ti": 0.88, "O": 0.09}}}, "changes": {"from": "rutile TiO₂, stress-free", "1000 over the mean static permittivity": {"r²SCAN+rVV10": 33.5, "PBEsol": 32.6, "LDA": 31.1, "methods_agree_on_the_sign": "yes"}, "the permittivity between fields of ±1 MV/cm along the most polarisable axis": {"r²SCAN+rVV10": -263.1, "PBEsol": -370.2, "LDA": -229.9, "methods_agree_on_the_sign": "yes"}, "the gap, in eV": {"r²SCAN+rVV10": 0.3, "PBEsol": 0.22, "LDA": 0.21, "HSE06": 0.35, "dielectric-dependent hybrid": 0.88, "methods_agree_on_the_sign": "yes"}}, "r²SCAN+rVV10_structure": {"cell_A": [[4.378, 4.378, 0.0], [4.652, -4.652, 0.0], [0.0, 0.0, -8.823]], "fractional_positions": {"Ti": "0.0000 0.4438 0.8333; 0.0000 0.5452 0.5043; 0.0000 0.5452 0.1624; 0.5000 0.0562 0.8333; 0.5000 0.9548 0.5043; 0.0000 0.0451 0.3333; 0.5000 0.9548 0.1624; 0.5000 0.4549 0.3333", "Al": "0.0000 0.0289 0.6492; 0.0000 0.0289 0.0174; 0.5000 0.4711 0.6492; 0.5000 0.4711 0.0174", "O": "0.0000 0.1659 0.8333; 0.2034 0.5115 0.6769; 0.0000 0.2133 0.5000; 0.0000 0.8198 0.5102; 0.1967 0.5168 0.3333; 0.0000 0.2133 0.1666; 0.0000 0.8198 0.1565; 0.2034 0.5115 0.9897; 0.5000 0.3341 0.8333; 0.2966 0.9885 0.6769; 0.7034 0.9885 0.6769; 0.5000 0.2867 0.5000; 0.3033 0.9832 0.3333; 0.6967 0.9832 0.3333; 0.5000 0.2867 0.1666; 0.2966 0.9885 0.9897; 0.7034 0.9885 0.9897; 0.5000 0.6802 0.5102; 0.5000 0.6802 0.1565; 0.7966 0.5115 0.6769; 0.8033 0.5168 0.3333; 0.7966 0.5115 0.9897"}}, "run_times": ["a search with the learned potential PET-MAD, 5 runs (10 to 34 atoms): 32 to 479 s each on 16 vCPUs (AMD EPYC).", "a search with the learned potential PET-MAD, 3 runs (34 atoms): 557 to 775 s each on 32 vCPUs (AMD EPYC, Intel Xeon).", "PBEsol relaxation in VASP, 16 runs (34 atoms): 144 to 775 s each on 32 vCPUs (AMD EPYC, Intel Xeon).", "PBEsol forces on displaced atoms in VASP, 7 runs (34 atoms): 807 to 1,593 s each on 32 vCPUs (AMD EPYC, Intel Xeon).", "r²SCAN+rVV10 relaxation in VASP, 4 runs (34 atoms): 751 to 1,464 s each on 32 vCPUs (AMD EPYC, Intel Xeon).", "PBEsol permittivity and Born charges by perturbation theory in VASP, 3 runs (34 atoms): 796 to 1,361 s each on 32 vCPUs (AMD EPYC, Intel Xeon).", "r²SCAN+rVV10 forces on displaced atoms in VASP, 8 runs (34 atoms): 680 to 1,241 s each on 32 vCPUs (AMD EPYC, Intel Xeon).", "r²SCAN+rVV10 relaxation under constant forces in VASP (34 atoms): 679 s on 32 vCPUs (AMD EPYC).", "r²SCAN+rVV10 levels on a fine mesh in VASP (34 atoms): 518 s on 32 vCPUs (AMD EPYC).", "PBEsol relaxation under constant forces in VASP (34 atoms): 172 s on 32 vCPUs (Intel Xeon).", "PBEsol levels on a fine mesh in VASP, 4 runs (34 atoms): 219 to 377 s each on 32 vCPUs (AMD EPYC, Intel Xeon).", "LDA relaxation in VASP, 3 runs (34 atoms): 234 to 459 s each on 32 vCPUs (AMD EPYC).", "LDA forces on displaced atoms in VASP, 4 runs (34 atoms): 313 to 1,052 s each on 32 vCPUs (AMD EPYC, Intel Xeon).", "LDA permittivity and Born charges by perturbation theory in VASP (34 atoms): 512 s on 32 vCPUs (AMD EPYC).", "LDA relaxation under constant forces in VASP (34 atoms): 147 s on 32 vCPUs (Intel Xeon).", "LDA levels on a fine mesh in VASP (34 atoms): 262 s on 32 vCPUs (AMD EPYC).", "HSE06 single point in VASP, 5 runs (10 to 34 atoms): 59 to 1,751 s each on 32 vCPUs (AMD EPYC, Intel Xeon).", "dielectric-dependent hybrid single point in VASP (34 atoms): 1,137 s on 32 vCPUs (AMD EPYC).", "a relaxation with the learned potential PET-MAD (34 atoms): 40 s on 8 vCPUs (Intel Xeon).", "PBEsol relaxation in VASP, 6 runs (10 to 24 atoms): 11 to 577 s each on 16 vCPUs (AMD EPYC, Intel Xeon).", "PBEsol forces on displaced atoms in VASP, 8 runs (24 atoms): 512 to 931 s each on 16 vCPUs (AMD EPYC, Intel Xeon).", "r²SCAN+rVV10 relaxation in VASP, 2 runs (10 to 24 atoms): 203 to 1,492 s each on 16 vCPUs (AMD EPYC).", "PBEsol permittivity and Born charges by perturbation theory in VASP (24 atoms): 1,226 s on 16 vCPUs (AMD EPYC).", "r²SCAN+rVV10 forces on displaced atoms in VASP, 2 runs (24 atoms): 730 to 773 s each on 16 vCPUs (Intel Xeon).", "LDA relaxation in VASP, 2 runs (10 to 24 atoms): 18 to 877 s each on 16 vCPUs (AMD EPYC, Intel Xeon).", "LDA forces on displaced atoms in VASP (24 atoms): 286 s on 16 vCPUs (Intel Xeon).", "PBEsol levels on a fine mesh in VASP, 2 runs (10 to 24 atoms): 49 to 295 s each on 16 vCPUs (AMD EPYC, Intel Xeon)."]}